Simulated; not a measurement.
{"formula": "CaMo2O(PO4)2", "space_group": "Pnma", "property": "Bader charges", "method": {"name": "r²SCAN+U (U = 2.7 eV on Mo), with Bader's analysis of the density", "program": "our DFT code", "known_error": "In our tests on over 100 crystals, our DFT code's and VASP's mean charges of an element differed by 0.01 e in the median, and by about 0.3 e at most, in perchlorates, where our DFT code's match a calculation with all the electrons."}, "notes": ["Sites are numbered by element in the order of the structure's list, and are given only where an element's atoms differ by 0.05 e or more.", "A Bader charge is not an oxidation state: in a salt it's usually smaller, and in an alloy it also counts how the atoms share the space.", "Our own script averages the atoms' charges, and gives any maximum of the density on a bond between two like atoms of a non-metal or metalloid to those atoms.", "The remaining notes are on the crystal's structure and ground state.", "The gap in r²SCAN+U may be too narrow, but a U on Mo or W can also open a gap in a crystal that is really a metal.", "r²SCAN+U can choose the wrong magnetic order, or give one to a crystal that really has none."], "caution": "The crystal's structure or ground state is in some doubt; see the notes after the results.", "values": {"mean_charges_e": {"Ca": 1.69, "Mo": 2.04, "P": 3.88, "O": -1.5}, "charges_of_unlike_sites_e": {"O1": -1.27, "O2": -1.54, "O3": -1.52, "O4": -1.51, "O5": -1.54, "O6": -1.54, "O7": -1.54}, "mean_basin_volumes_Å3": {"Ca": 12.7, "Mo": 13.5, "P": 2.8, "O": 14.9}}, "structure": {"cell": {"a": 14.896, "b": 6.663, "c": 7.229}, "sites": [["Ca", "4c", 0.2186, 0.25, 0.0979], ["Mo", "4a", 0, 0, 0], ["Mo", "4c", 0.1229, 0.25, 0.6357], ["P", "4c", 0.3089, 0.25, 0.5977], ["P", "4c", 0.4262, 0.25, 0.1249], ["O", "4c", 0.0634, 0.25, 0.8862], ["O", "4c", 0.2396, 0.25, 0.4371], ["O", "4c", 0.2496, 0.25, 0.7738], ["O", "4c", 0.4799, 0.25, 0.312], ["O", "4c", 0.4914, 0.25, 0.9668], ["O", "8d", 0.1339, 0.5582, 0.0961], ["O", "8d", 0.1375, 0.5685, 0.6238]], "relaxed_in": "r²SCAN+U (U = 2.7 eV on Mo)", "starting_structure": "a calculated one from the Alexandria database"}, "ground_state": {"method": "r²SCAN+U", "program": "our DFT code", "energy_above_hull_meV_per_atom": 0, "magnetic_order": "antiferromagnetic"}, "notes_on_the_results": {"notes": ["The remaining notes are on the crystal's structure and ground state.", "In rougher runs, whose k-points may differ, another magnetic order lies only 2.3 meV per Mo above the one that is given, and has a gap in r²SCAN+U that is about 0.4 eV wider.", "A U works against bonds between atoms of Mo or W, and favours moments in their place. In this crystal, atoms of Mo or W have moments, and their polyhedra share edges or faces. Not all such neighbours really bond. But if these do, their moments, their couplings and the gap may be false, and a form with shorter bonds may be more stable. An oxide may also seem much more stable than it is: of 36 with such moments, the U lowered the energy above the hull in 28, and by over 100 meV per atom in 11."]}, "run_times": {"this_property": ["Our DFT code, r²SCAN+U single point with Bader charges (56 atoms, 60 k-points, spin-polarised): 2.3 min on 16 vCPUs (Intel Xeon)."]}}